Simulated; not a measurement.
{"formula": "CaLa4Y", "space_group": "P4/mmm", "property": "orbital make-up of the electronic states", "method": {"name": "r²SCAN, with Löwdin's projections of the states", "program": "our DFT code", "known_error": "In our tests on 61 crystals, our DFT code and VASP agreed within 0.05 eV on a centre and 1 point on a share nine times in ten, but another choice of orbitals often changes a share by 10 to 60% of itself, and typically moves a centre by 0.1 eV, or by 0.3 for an early metal's d and 0.7 for a metal's p."}, "notes": ["Our DFT code projects the states on free atoms' orbitals, made orthogonal by Löwdin's method, and our own script averages over energy, so counts and shares are approximate.", "The remaining notes are on the crystal's structure and ground state.", "r²SCAN can give a metal moments that are too large, or that the real one lacks, and can choose the wrong order."], "caution": "Some of these results are doubtful; see the notes after them.", "values": {"filled_shells": null, "shares_at_the_fermi_level_percent": null}, "structure": {"cell": {"a": 3.775, "c": 16.091}, "sites": [["Ca", "1a", 0, 0, 0], ["La", "2g", 0, 0, 0.3384], ["La", "2h", 0.5, 0.5, 0.1819], ["Y", "1d", 0.5, 0.5, 0.5]], "relaxed_in": "r²SCAN", "starting_structure": "a calculated one from the Alexandria database"}, "ground_state": {"method": "r²SCAN", "program": "our DFT code", "energy_above_hull_meV_per_atom": 25, "magnetic_order": "antiferromagnetic"}, "notes_on_the_results": {"notes": ["A run for this analysis departs from the ground state's: a moment differs by 0.59 μB. So one of the two isn't converged, or they are in different states. For that reason its figures, which follow, don't count as the crystal's values. Filled states per atom, of the shells that this analysis covers, with their centre, and in brackets their mean energies around the 10% and the 90% mark: La 5d, 2.4 electrons at −0.83 eV (−1.69 to −0.18); La 4f, 0.1 electrons at −0.48 eV (−1.22 to −0.06); Y 4d, 1.8 electrons at −0.76 eV (−1.69 to −0.12). Energies are from the Fermi level, and states are counted down to −12 eV, or −17 for La 5d and Y 4d. A shell may have gaps between its marks, and a little weight in a distant band can pull either one far out. The d shells of La and Y are wide enough to take in part of their neighbours' states, so their counts can be too high. The f shell of La is empty in the free atom, so what is counted in it is mixed in from other states, and depends much on the projection.", "A run for this analysis departs from the ground state's: a moment differs by 0.59 μB. So one of the two isn't converged, or they are in different states. For that reason its figures, which follow, don't count as the crystal's values. States at the Fermi level, per eV and per atom of each element: Ca 3d 0.556, La 5d 0.916, La 4f 0.106 and Y 4d 1.102. So the states there are 9% Ca 3d, 56% La 5d, 6% La 4f, 17% Y 4d and 12% in other orbitals. The d shells of Ca, La and Y are wide enough to take in part of their neighbours' states, so their shares can be too high. The f shell of La is empty in the free atom, so its share depends much on the projection. All the states, of both spins, per eV and atom: 1.085 at the Fermi level. Below it they average 1.452 over 0.3 eV and 1.416 over 1.5 eV, and above it 1.312 and 1.761. Within 1.5 eV of the Fermi level, and averaged over about 0.1 eV, that density is highest (2.28) at +1.40 eV. It is lowest (0.87) at the lower end of that range."]}, "run_times": {"this_property": ["Our DFT code, r²SCAN single point with density of states, 8 runs (12 atoms, 867-point k-mesh for the density of states, spin-polarised): from 1.8 min (300 k-points) to 3.2 min (588 k-points) on 16 vCPUs (AMD EPYC), summing to 20 min.", "Of these, the runs added for the analysis of the shells (methods run: r²SCAN) used 2.7 vCPU-hours.", "Of these, the runs added for the analysis of the Fermi level (methods run: r²SCAN) used 2.7 vCPU-hours.", "A calculation may also rest on runs that weren't added for it."]}}